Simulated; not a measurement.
{"fragment": "PF3", "formula": "PF3", "face": "CoAl(110)", "about": "Part of a network of reactions for the thermal atomic layer deposition of CoAl on itself. The slab was cut from the crystal at rev-vdW-DF2's lattice (a = 2.839 Å), and is 6.2 Å thick, with its lowest 50% of atoms held and Al and Co outermost. It's the face that NiAl and RhAl have lowest in rev-vdW-DF2, and its surface energy is 5% above that of CoAl's own lowest, (210), at the middle of the film's range of chemical potentials. In rev-vdW-DF2's tests of this slab with Cl, CO and an adatom, a finer k-mesh than the energies' moved an energy of adsorption by up to 0.02 eV (0.8%), a wider cell (where the site was the same) by 0.006 eV (0.3%), and more held layers by 0.04 eV (1.9%), where the percentages are of those energies' mean size. The clean slab has no moment in rev-vdW-DF2, but r²SCAN+rVV10 has a magnetic state that is 41 meV an atom lower, which isn't used.", "method": "Plane-wave PAW DFT. rev-vdW-DF2 made the structures and vibrations, from starts that learned potentials proposed, and r²SCAN+rVV10, optB88-vdW and RPBE are single points on those structures. optB88-vdW is close kin to rev-vdW-DF2, so their agreement shows little, and RPBE has no dispersion, so it binds large fragments too weakly. A star marks what is adsorbed. Each fragment is alone in its cell on a clean face, where a film that grows is crowded and rough. Energies are electronic, with no zero-point energy unless they say so. The slab is Al32Co32, with its lowest 32 atoms held, in a cell of 0.91 nm² by 22.5 Å, with a dipole correction. Its k-mesh is 2×2 shifted for structures and 3×3 shifted for energies, which are extrapolated from a Gaussian smearing of 0.2 eV. Each energy had a search for lower electronic states. rev-vdW-DF2's also tested for a magnet, and the other methods have spin only where it found one. Free molecules and solids were relaxed in rev-vdW-DF2 too, in cells and meshes of their own, and each method has one cutoff for them and the slab. Atoms count as bonded within 1.22 times the sum of their covalent radii plus 0.1 Å, and hollows of different stacking aren't told apart. Wavenumbers are with the slab held still, so by the reduced mass the stretch of a bond to one of its atoms is too low, by up to about half where that atom is much the lighter.", "search": "The learned potential PET-MAD relaxed 112 starts, which were made by docking it at random sites. It then tried 64 changes to the lowest. Another learned potential relaxed 144 more starts. DFT relaxed 4 of the proposed structures.", "known_errors": ["Against 9 binding energies of H, O and small molecules on Ru, Rh and Ir, derived from measurements, the mean absolute error was 0.33 eV (29% of the mean size) in rev-vdW-DF2, 0.49 (43%) in r²SCAN+rVV10, 0.33 (29%) in optB88-vdW and 0.29 (25%) in RPBE. In rev-vdW-DF2, all of them were too strong. RPBE's error is mostly that of NH₃ and two alkanes, which it binds too weakly or not at all. In rev-vdW-DF2, 7 differences between them of over 0.2 eV (0.61 on average) were 25% off, and 100% had the right sign. So rev-vdW-DF2 missed our pass mark (0.2 eV and 25%, with differences under 50% off and 85% right in sign). Trends between faces are barely tested. No measured case had a halogen, a precursor or a large ligand, or was on Mo or a compound.", "A random 75 early fragments were searched again, about three times as hard and from another seed. In rev-vdW-DF2 that found a state over 0.1 eV lower (3% of a mean formation energy) in 6 of them, by at most 0.8 eV. The larger ones among them had had about 50 to 65 starts on PET-MAD, where later ones have 112."], "first_starts_that_became_something_else_on_PET-MAD": {"PF2* + F*": 23, "PF* + 2 F*": 5}, "adsorption_energy_eV": {"reaction": "PF3(g) → PF3*", "rev-vdW-DF2": -1.94, "r²SCAN+rVV10": -2.37, "optB88-vdW": -1.9, "RPBE": -1.34, "range": "1.03 eV, 55% of their mean size (0.47 eV without RPBE)", "signs": "agree"}, "formation_energy_eV": {"reaction": "3 HF(g) + PH3(g) → PF3* + 3 H2(g)", "rev-vdW-DF2": -3.34, "r²SCAN+rVV10": -3.77, "optB88-vdW": -3.44, "RPBE": -2.36, "range": "1.41 eV, 44% of their mean size (0.43 eV without RPBE)", "signs": "agree"}, "desorption": {"about": "Whole, by detailed balance with an ideal gas, assuming that every collision sticks with no barrier, on 15 sites a nm². It may react sooner. The adsorbate's atoms vibrate harmonically on a rigid slab, with imaginary modes and those under 50 cm⁻¹ raised to that, which understates the entropy of what is loosely bound.", "°C": [200, 300, 400], "rev-vdW-DF2_zero_point_change_on_adsorbing_eV": 0.05, "free_energy_of_adsorption_at_10_Pa_eV": {"rev-vdW-DF2": [-0.66, -0.41, -0.16], "r²SCAN+rVV10": [-1.09, -0.84, -0.59], "optB88-vdW": [-0.61, -0.36, -0.11], "RPBE": [-0.06, 0.19, 0.44]}, "log10_rate_constant_per_s": {"rev-vdW-DF2": [-3.1, 0.3, 2.7], "r²SCAN+rVV10": [-7.7, -3.5, -0.6], "optB88-vdW": [-2.6, 0.7, 3.0], "RPBE": [3.3, 5.6, 7.1], "range": [11.0, 9.1, 7.7], "range_without_RPBE": [5.1, 4.2, 3.6]}}, "in_rev-vdW-DF2": {"bonded": "P to 1 Co", "bonds_to_the_slab_Å": {"P2–Co(s)": [2.04]}, "own_bonds_Å": {"F1–P2": 1.59, "P2–F3": 1.59, "P2–F4": 1.59}, "bader_charge_e": -0.2, "bader_charges_e": {"F1": -0.81, "P2": 2.23, "F3": -0.81, "F4": -0.81}, "work_function_eV": {"clean": 5.0, "with_it": 5.25}, "d_band_centre_of_the_bonded_atoms_when_clean_eV": -0.72, "largest_move_of_a_slab_atom_Å": 0.17, "wavenumbers_cm-1": "20 45 54 200 203 210 352 353 495 781 787 801", "structure_Å": "F1 0.00 0.00 2.82; P2 1.37 -0.16 2.02; F3 2.18 0.92 2.85; F4 1.89 -1.43 2.82; Co(s) 1.38 -0.13 -0.03"}, "run_times": ["a search for a fragment's poses with the learned potential PET-MAD (68 atoms): 499 s on 16 vCPUs (AMD EPYC).", "relaxations with a learned potential, and not DFT (68 atoms): 23 s on one shared H100.", "rev-vdW-DF2 relaxation of a slab, 5 runs (64 to 68 atoms): 17 to 190 s each on 16 vCPUs (AMD EPYC, Intel Xeon).", "rev-vdW-DF2 single point on a slab, with a search for lower electronic states, 3 runs (64 to 68 atoms): 11 to 357 s each on 16 vCPUs (AMD EPYC).", "r²SCAN+rVV10 single point on a slab, with a search for lower electronic states, 2 runs (64 to 68 atoms): 62 to 141 s each on 16 vCPUs (AMD EPYC, Intel Xeon).", "optB88-vdW single point on a slab, with a search for lower electronic states, 2 runs (64 to 68 atoms): 23 to 83 s each on 16 vCPUs (AMD EPYC, Intel Xeon).", "RPBE single point on a slab, with a search for lower electronic states, 2 runs (64 to 68 atoms): 15 to 78 s each on 16 vCPUs (AMD EPYC, Intel Xeon).", "rev-vdW-DF2 force constants of an adsorbate by finite differences in the DFT code (68 atoms): 953 s on 16 vCPUs (Intel Xeon)."]}